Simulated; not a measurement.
{"formula": "La2GaTe", "space_group": "P4/mmm", "property": "electric field gradients and quadrupole couplings", "method": {"name": "r²SCAN+rVV10", "program": "dft", "known_error": "In our tests on 74 crystals, 83 quadrupole couplings of various elements lay typically 10% from the measured ones, and within 25% four times in five, though small ones can be far off."}, "notes": ["The gradients are for atoms at rest. Vzz is the tensor's principal value of largest size. A coupling is the size of eQVzz/h, for the isotope's tabulated quadrupole moment Q (Stone, IAEA, INDC(NDS)-0833, 2021). A site's number counts its element's sites in the structure's order.", "Spin–orbit coupling is left out, which can move the gradients at and beside Te. In our tests it moved some heavy elements' by next to nothing, and Bi's in Bi₂Se₃ by over half."], "caution": "Some of these results are doubtful; see the notes after them.", "structure": {"cell": {"a": 4.513, "c": 6.37}, "sites": [["La", "1a", 0, 0, 0], ["La", "1d", 0.5, 0.5, 0.5], ["Ga", "1b", 0, 0, 0.5], ["Te", "1c", 0.5, 0.5, 0]], "relaxed_in": "r²SCAN+rVV10", "starting_structure": "a calculated one from the Open Quantum Materials Database"}, "values": {"sites": {"La1": {"Vzz_1e21_V_per_m2": -1.92, "asymmetry": 0.0, "isotope": "139La", "quadrupole_coupling_size_MHz": 9.58, "highest_NQR_line_MHz": 2.05}, "La2": {"Vzz_1e21_V_per_m2": -2.32, "asymmetry": 0.0, "isotope": "139La", "quadrupole_coupling_size_MHz": 11.6, "highest_NQR_line_MHz": 2.48}, "Ga": {"Vzz_1e21_V_per_m2": -2.84, "asymmetry": 0.0, "Vzz_axis": "along c (towards a neighbouring La)", "isotope": "69Ga", "quadrupole_coupling_size_MHz": 11.8, "highest_NQR_line_MHz": 5.88}, "Te": {"Vzz_1e21_V_per_m2": -3.09, "asymmetry": 0.0}}}, "ground_state": {"method": "r²SCAN+rVV10", "program": "dft", "energy_above_hull_meV_per_atom": 114, "magnetic_order": "none"}, "notes_on_the_results": {"notes": ["By Löwdin's projections, Ga's p orbital along the axis of Vzz holds 0.81 electrons, and the two across it 0.75 each on average. These counts move charge from anions to cations, so they compare only between sites with like neighbours, and to about 0.03 electron. In our tests an imbalance of under 0.2 electron followed the gradient poorly.", "At La1, La2 and Te, a coarser mesh of k-points may change the gradient by up to a quarter, or by 0.04 × 10²¹ V/m² where it is small.", "The remaining notes are on the crystal's structure and ground state.", "Another structure of this formula, one from Alexandria in space group Cmcm, lies 78 meV per atom below the crystal."]}, "run_times": {"this_property": ["r²SCAN+rVV10 single point with electric field gradients, 2 runs (4 atoms): 10 s (2,916 k-points) and 29 s (7,776 k-points) on 16 vCPUs (Intel Xeon).", "r²SCAN+rVV10 single point (4 atoms, 1,694 k-points): 34 s on 4 vCPUs (Intel Xeon).", "Together these used 13 vCPU-minutes."]}}